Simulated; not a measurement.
{"formula": "Na2NiFeF7", "space_group": "Imma", "property": "band gap", "method": {"name": "HSE06, without phonons or spin–orbit coupling", "program": "dft", "known_error": "In our tests on 44 magnetic insulators of 3d metals, HSE06 missed the measured gap, mostly an edge of absorption, by 0.7 eV on average, and was usually too wide."}, "notes": ["The least direct gap is taken within one spin.", "Excitations within a partly filled d shell can absorb light far below this gap.", "Coordinates of k are in the reciprocal axes of the conventional cell.", "The remaining notes are on the crystal's structure and ground state.", "r²SCAN+U can choose the wrong magnetic order, or give one to a crystal that really has none."], "values": {"band_gap_eV": 3.71, "gap_type": "between opposite spins", "valence_top_at": "zone-boundary point k = (0, 0.5, 0.5)", "conduction_bottom_at": "Γ", "least_direct_gap_eV": 3.78, "least_direct_gap_at": "Γ", "sizes_of_the_largest_moments_within_atomic_spheres_μB": {"Fe": 4.12, "Ni": 1.74}}, "measured": ["Measured: ordered moment 4.93 μB (for Fe, 4.2 K, neutron powder diffraction).", "Measured: ordered moment 2.2 μB (weberite, for Ni).", "Measured: ordered moment 5 μB (weberite, for Fe)."], "structure": {"cell": {"a": 7.198, "b": 10.289, "c": 7.44}, "sites": [["Na", "4a", 0, 0, 0], ["Na", "4c", 0.25, 0.25, 0.25], ["Ni", "4d", 0.25, 0.25, 0.75], ["Fe", "4b", 0, 0, 0.5], ["F", "4e", 0, 0.25, 0.8537], ["F", "8h", 0, 0.0918, 0.2688], ["F", "16j", 0.1998, 0.1161, 0.5638]], "relaxed_in": "r²SCAN+U (U = 2.4 eV on Ni and 2.5 eV on Fe)", "starting_structure": "a calculated one from the Materials Project"}, "ground_state": {"method": "r²SCAN+U", "program": "dft", "energy_above_hull_meV_per_atom": 2, "band_gap_eV": 2.63, "magnetic_order": "ferrimagnetic"}, "notes_on_the_results": {"notes": ["The valence top is in the majority spin, and the conduction bottom in the other."]}, "run_times": {"this_property": ["HSE06 single point with band energies (22 atoms, 3×3×3 k-mesh, bands at 5 k-points, spin-polarised): 60 s on 16 vCPUs (AMD EPYC)."]}}